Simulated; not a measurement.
{"formula": "Y7BCl12", "space_group": "R-3", "property": "relaxed structure and formation energy", "method": {"name": "r²SCAN+rVV10", "program": "dft", "known_error": "On compounds with a large volume per atom in our tests, it missed measured formation enthalpies by 0.06 eV per atom and volumes by 1.7% on average. Its competing phases and elements may have used any of our builds. Put on one zero, their energies agreed within 0.13 meV per atom in nine of ten, but about one magnetic run in fifty ended in another state."}, "notes": ["A learned potential took the relaxation's first steps, and DFT finished it. No distortion of lower symmetry was looked for, except any that an order of spins or orbitals brings, so the crystal may be unstable against one.", "The hull is built from a list of measured and predicted phases of these elements, in the same method. Most of those were relaxed by a learned potential and then loosely by DFT, which in a few left the potential's cell as it was.", "In our tests the cohesive energies of 22 transition metals missed by 0.4 eV per atom on average, and a compound carries its elements' errors in proportion.", "The states at the Fermi level are averaged over about 0.1 eV.", "A label such as Y1 counts that element's sites, in the structure's order.", "Our list of phases has no other structure of this formula, so none was compared.", "Without a U, r²SCAN+rVV10 can turn an insulating oxide or halide with moments into a metal.", "r²SCAN+rVV10 can give a metal moments that are too large, or that the real one lacks, and can choose the wrong order."], "caution": "Some of these results are doubtful; see the notes after them.", "structure": {"cell": {"a": 13.719, "c": 9.275}, "sites": [["Y", "3a", 0, 0, 0], ["Y", "18f", 0.0442, 0.1657, 0.3433], ["B", "3b", 0, 0, 0.5], ["Cl", "18f", 0.0228, 0.5867, 0.1634], ["Cl", "18f", 0.0498, 0.1846, 0.8425]], "relaxed_in": "r²SCAN+rVV10", "before_relaxation": {"source": "a calculated one from the Alexandria database", "space_group": "R-3", "cell": {"a": 13.957, "c": 9.458}, "sites": [["Y", "3a", 0, 0, 0], ["Y", "18f", 0.0435, 0.165, 0.3472], ["B", "3b", 0, 0, 0.5], ["Cl", "18f", 0.0241, 0.5852, 0.1622], ["Cl", "18f", 0.0477, 0.1786, 0.8384]]}}, "values": {"formation_energy_eV_per_atom": -2.278, "energy_above_hull_meV_per_atom": 6, "cohesive_energy_eV_per_atom": 4.9, "band_gap_eV": 0.0, "states_at_fermi_level_per_eV_per_atom": 0.27, "unenhanced_sommerfeld_coefficient_mJ_per_K2_per_mol_of_atoms": 0.63, "density_g_per_cm3": 3.49, "volume_Å3_per_atom": 25.19, "magnetic_order": "ferromagnetic", "kind_of_order_is_decided_in_this_method": false, "net_moment_μB_per_formula_unit": 1.95, "dimensions_of_bonding": 3, "is_polar": false, "nearest_neighbours_Å": {"Y–B": 2.5, "Y–Cl": 2.7}, "neighbours": {"Y1": "6 Cl at 2.70 Å [YCl₆ octahedron, angles 87 to 93°]", "Y2": "1 B at 2.50 Å, 5 Cl at 2.72 to 2.82 Å and 4 Y (2 at 3.53 and 2 at 3.55 Å) [YBCl₅ octahedron, angles 84 to 96°]", "B": "6 Y at 2.50 Å", "Cl1": "3 Y (1 at 2.72, 1 at 2.73 and 1 at 2.82 Å)", "Cl2": "3 Y (1 at 2.70, 1 at 2.76 and 1 at 2.77 Å)"}, "lowest_mixture_of_other_formulas": [{"formula": "Y4BCl6", "space_group": "Pbam", "share_of_atoms": 0.55, "formation_energy_eV_per_atom": -2.152, "structure_is_by_analogy": true}, {"formula": "Y2Cl3", "space_group": "C2/m", "share_of_atoms": 0.25, "formation_energy_eV_per_atom": -2.239, "structure_is_from": "the Materials Project"}, {"formula": "YCl3", "space_group": "Cmcm", "share_of_atoms": 0.2, "formation_energy_eV_per_atom": -2.705, "structure_is_from": "our own calculations"}], "energy_above_that_mixture_meV_per_atom": 6}, "notes_on_the_results": {"notes": ["Through its 6 Cl, Y1 shares edges with 6 Y. Through its 5 Cl, Y2 shares edges with 2 Y, and corners with 6 Y (Y–Cl–Y 79 to 177°). That count leaves out B.", "The formation energy is relative to hcp Y (ferromagnetic in r²SCAN+rVV10, unlike the real metal; the moments lower that metal by about 40 meV per Y atom), α-rhombohedral B and Cl₂ molecules.", "The YCl₃ in the mixture lies 29 meV per atom below a measured form, which is in space group C2/m (COD 1528118).", "The relaxed crystal is itself among the listed phases, one built by analogy with a form of Sc₇BCl₁₂.", "The magnetic order is undecided, since the lowest states are too close to rank with confidence.", "It has no gap, as the valence and conduction bands overlap, by at least 0.27 eV."]}, "run_times": {"relaxation_and_ground_state": ["The learned potential PET-MAD, first guess at the structure, which DFT may not use (20 atoms): 7 s on 4 vCPUs (AMD EPYC).", "r²SCAN+rVV10 single point, 11 runs: from 4 s (20 atoms, 54 k-points, light settings) to 37 s (20 atoms, 54 k-points, spin-polarised, light settings) on 16 vCPUs (Intel Xeon), summing to 3.0 min.", "r²SCAN+rVV10 relaxation, 2 runs (20 atoms, 100 k-points): 12 s (5 steps) and 46 s (spin-polarised, 6 steps) on 16 vCPUs (Intel Xeon).", "r²SCAN+rVV10 single point with band energies, 3 runs (20 atoms, 6×6×6 k-mesh, spin-polarised): from 40 s (bands at 97 k-points) to 47 s (bands at 25 k-points) on 16 vCPUs, summing to 2.1 min.", "Together these used 99 vCPU-minutes."]}}